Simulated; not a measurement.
{"formula": "Sr(NO3)2", "space_group": "Pa-3", "property": "the elastic constants, and the bulk, shear and Young's moduli", "method": {"name": "small strains, starting from the crystal as relaxed in revPBE+D3", "program": "our DFT code", "run_in": "revPBE+D3", "as_run": ["Our DFT code strained the relaxed crystal, in revPBE+D3."], "in_general": "The cell is strained slightly along each independent direction, its atoms are relaxed, and the elastic constants are read from the stresses, in the ground state's own method and magnetic order. The moduli are Hill's means for a dense polycrystal at 0 K. They say how a perfect crystal gives at first, and nothing of when it yields or breaks. Our DFT code, VASP or ABINIT gives the forces and stresses, and our own scripts fit the constants to them. Outside our DFT code they also relax the atoms, and they correct VASP's stress for its cutoff."}, "notes": ["Our DFT code strained the relaxed crystal, in revPBE+D3."], "structure": {"cell": {"a": 7.902}, "sites": [["Sr", "4a", 0, 0, 0], ["N", "8c", 0.3443, 0.3443, 0.3443], ["O", "24d", 0.0253, 0.7273, 0.7849]], "relaxed_in": "revPBE+D3", "starting_structure": "a measured one from the Crystallography Open Database"}, "values": {"bulk_modulus_in_GPa": 29, "shear_modulus_in_GPa": 11, "Young's_modulus_in_GPa": 29}, "notes_on_the_results": {"notes": ["Elastic constants in GPa (atoms relaxed under strains of about 1%): C₁₁ = 38.6, C₁₂ = 24.9, C₄₄ = 15.2.", "A polycrystal, by Hill's mean: bulk modulus 29.4 GPa, shear modulus 11.0 GPa, Young's modulus 29.4 GPa, Poisson's ratio 0.33."]}, "run_times": {"this_calculation": ["Our DFT code, revPBE+D3 relaxation in a fixed cell for the elastic constants, 3 runs (36 atoms, 54 k-points): from 9 s (3 steps) to 58 s (7 steps) on 16 vCPUs, summing to 1.7 min."]}}